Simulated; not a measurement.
{"material": "amorphous Zn₇₄In₁₃W₁₃ oxide", "family": "amorphous oxide semiconductors", "design": {"base": "Zn", "second": "W", "second_percent": 13, "third": "In", "third_percent": 13, "fourth": null, "fourth_percent": 0}, "nominal_atomic_percent": {"In": 5.59, "O": 56.99, "W": 5.59, "Zn": 31.83}, "method": "The learned potential PET-MAD-S 1.6 cooled 6 melts of about 100 atoms (starting temperature 2200 to 2500 K) at 49 to 56 K/ps, with its pressure corrected to DFT's, to 45% of their starting temperature, and then to 300 K in a few ps. r²SCAN+rVV10 then relaxed each glass's atoms and volume at 0 K. Springs kept the hot anions from pairing. So fast a quench leaves more disorder than a real glass has, and the composition may really crystallise or unmix. VASP then calculated the cells in r²SCAN+rVV10 at one k-point, without spin. A cell counts as relaxed if no force is over 0.15 eV/Å. A learned potential proposes how the ions follow a strain or a field, and directions in which it slides are pinned. That can leave one cell's modulus a fifth too high. The moduli are Voigt's averages, an upper bound. Neighbours are counted within 1.32 times the cation's usual distance to its three nearest anions, and their means are over the cations. The mean bond length averages each kind of bond's median. The formation energy is from the elements' crystals and molecules, whose runs had their own cutoff and k-meshes, with no correction. The electrons' responses are plain r²SCAN's. ε∞ is from our DFT code, by perturbation theory on a 3×3×3 mesh, with the cells as VASP had relaxed them. The ions' part of κ is VASP's, with Born charges from a finite field at one k-point. The spectrum is VASP's, of independent electrons on a 3×3×3 mesh, with the empty bands raised by HSE06's shift. Tauc's line is fitted where α is 30,000 to 200,000 per cm, and no gap is given where it ends well below the cells' lowest transitions. The index is at 633 nm, from our DFT code's ε∞, with that spectrum's dispersion.", "check_against_measurements": {"summary": "Against measurements on dense films and bulk glasses of oxides and oxynitrides, this method's mean error, and its root-mean-square error in a change, were: density 1% low and 5% (45 cases); Young's modulus 18% low and 21% (29 cases); index 1% high and 3% (34 cases); dielectric constant κ 3% low and 37% (76 cases); Tauc gap 13% low and 23% (31 cases, and 1 with no value). Over amorphous materials of all sorts, they were 1% high and 2% for 50 bond lengths, and 1% high and 13% for 53 coordination numbers. No formation energy or thermal conductivity was compared. Those cases had ε∞ from VASP's finite field at one k-point, so the index and κ with our DFT code's ε∞ haven't been compared with measurements.", "properties": {"density": {"bar": "met", "least_change_taken_as_resolved": "12%"}, "Young's modulus": {"bar": "missed, with an error in a change of 21% (23% among films), against a bar of 11% and 64% for predicting no change", "least_change_taken_as_resolved": "26%"}, "refractive index": {"bar": "missed, with an error in a change of 4.1% among films, against a bar of 3.5% and 19% for predicting no change", "least_change_taken_as_resolved": "7%"}, "dielectric constant κ": {"bar": "missed, with an error in a change of 37% (45% among films), against a bar of 15% and 90% for predicting no change", "least_change_taken_as_resolved": "57%"}, "mean bond length": {"bar": "missed, with an error in a change of 2.7% among films, against a bar of 2% and 22% for predicting no change", "least_change_taken_as_resolved": "4%"}, "mean coordination number": {"bar": "missed, with an error in a change of 13% (15% among films), against a bar of 10% and 69% for predicting no change", "least_change_taken_as_resolved": "17%"}}}, "density_g_per_cm3": {"mean": 6.106, "standard_error": 0.071, "cells": 6}, "youngs_modulus_gpa": {"mean": 87.715, "standard_error": 2.992, "cells": 5}, "refractive_index": {"mean": 2.093, "standard_error": 0.023, "cells": 4}, "static_dielectric_constant": {"mean": 13.93, "standard_error": 1.306, "cells": 4}, "mean_coordination": {"mean": 4.56, "standard_error": 0.045, "cells": 6}, "mean_bond_length_angstrom": {"mean": 1.998, "standard_error": 0.007, "cells": 6}, "formation_energy_ev_per_atom": {"mean": -1.739, "standard_error": 0.004, "cells": 6}, "reuss_lower_bound_on_youngs_modulus_gpa": 82.976, "neighbours": {"In": {"O": {"number": 5.441, "median_distance_angstrom": 2.139}}, "O": {"In": {"number": 0.544, "median_distance_angstrom": 2.139}, "W": {"number": 0.5, "median_distance_angstrom": 1.864}, "Zn": {"number": 2.403, "median_distance_angstrom": 1.994}}, "W": {"O": {"number": 5.152, "median_distance_angstrom": 1.864}}, "Zn": {"O": {"number": 4.3, "median_distance_angstrom": 1.994}}}, "notes_on_the_results": {"remarks": ["Cell 2 gave no elastic constants. They came out unstable, which this method's noise can cause.", "HSE06's highest filled and lowest empty levels at Γ, which may be a defect's, lie 2.66, 3.10, 3.25, 2.97 eV apart in the cells. It puts the six levels on each side of the gap 1.17 eV further apart, on average, than r²SCAN does.", "No Tauc gap is given, since the fitted line ends below the cells' lowest transitions.", "The cells' own indices are 2.156, 2.079, 2.047, 2.089, and those cells' mean density is 6.092 g/cm³."]}, "run_times": ["r²SCAN response to a field in our DFT code, 4 runs (97 to 103 atoms): 28 to 36 s each on one H100."]}